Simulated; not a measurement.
{"formula": "FeCo4Ge", "space_group": "C2/m", "property": "magnetocrystalline anisotropy and orbital moments", "method": {"name": "r²SCAN with spin–orbit coupling, in the projected form, by second variation, summed by tetrahedra, without the spins' canting", "program": "dft", "known_error": "On 20 ferromagnetic metals in our tests, given their measured structures and orders, it had the measured easy direction for 16 and the anisotropy constant within a factor of two for 10, but another order can reverse its sign. r²SCAN has no unique form for spins that can tilt. On 60 random magnets with small cells, in the DFT code but with smearing, older PAW data and coarser k-meshes, the spin–orbit part in its multicollinear form, which we trust less, differed from the projected form's by a median of 21%, and had the other sign for 6."}, "notes": ["Spin–orbit coupling is added to the collinear state by second variation. In r²SCAN the spin moments within atomic spheres are Fe 3.02, Co1 1.82, Co2 1.76 μB. The magnetic atoms are taken to be those of Fe, Co1 and Co2.", "The anisotropy field is 2K/M, the magnetic hardness is √(K/μ₀M²), and the bound on the energy product is for a coercivity as large as that field.", "The anisotropy is for 0 K, and includes the dipolar energy. We haven't tested the orbital moments against measurements.", "An element's sites are numbered as they come in the structure.", "The remaining notes are on the crystal's structure and ground state.", "r²SCAN puts the magnetic metals Cr, Fe and Co too low in energy beside many of their compounds, so one that has been made can seem unstable, most of all where that element is among its competing phases.", "r²SCAN can give a metal moments that are too large, or that the real one lacks, and can choose the wrong order."], "caution": "The crystal's structure or ground state is in some doubt; see the notes after the results.", "structure": {"cell": {"a": 8.923, "b": 2.91, "c": 5.577, "beta": 107.99}, "sites": [["Fe", "2a", 0, 0, 0], ["Co", "4i", 0.3319, 0, 0.1611], ["Co", "4i", 0.334, 0, 0.6694], ["Ge", "2c", 0, 0, 0.5]], "relaxed_in": "r²SCAN", "starting_structure": "a calculated one from the Alexandria database"}, "values": {"anisotropy_constant_MJ_per_m3": 0.082, "anisotropy_energy_meV_per_magnetic_atom": 0.0071, "easy_axis": "[−0.08 0 1]", "hard_axis": "[302]", "direction_is_clear_of_the_k_point_error": true, "anisotropy_field_T": 0.13, "magnetic_hardness_parameter": 0.2, "bound_on_the_energy_product_kJ_per_m3": 152, "spin_magnetisation_T": 1.63, "orbital_moments_μB": {"spins along [−0.08 0 1]": {"Fe": 0.05, "Co1": 0.066, "Co2": 0.063}, "spins along b": {"Fe": 0.048, "Co1": 0.064, "Co2": 0.061}}}, "ground_state": {"method": "r²SCAN", "program": "dft", "energy_above_hull_meV_per_atom": 89, "magnetic_order": "ferromagnetic"}, "notes_on_the_results": {"notes": ["The easiest direction is [−0.08 0 1]. Spins along b cost 0.0071 meV per magnetic atom more, and along [302], the hardest, 0.0892. The barrier between the first two is K = 0.082 MJ/m³, to within about 0.033 from the k-points and how they are summed.", "In meV per magnetic atom, the energy along b less that along [−0.08 0 1] is made of +0.0241 from spin–orbit coupling in second variation with smearing, −0.0056 from removing the smearing and −0.0114 from the dipolar fields between the atoms (without a sample's shape). Half the change in each element's spin–orbit energy is Fe +0.0205, Co +0.0020, Ge +0.0020. That splits what two elements cause together equally between them, and would add up to the first part if second order were exact.", "Orbital moments are means over a site's atoms, projected on orthogonalised (Löwdin) atomic orbitals, in second variation, and positive where parallel to the atom's spin.", "The dipolar part is summed over the spin density of the run without spin–orbit coupling. It leaves out each atom's field on itself, taking an atom to be all the points that lie nearest to it. With touching spheres as the atoms, it would be −0.0112 meV per magnetic atom, in place of −0.0114.", "In its projected form, r²SCAN sees the spin density only along the direction that is being tested, so a tilt of the spins away from that direction has no exchange field. Symmetry lets the spins cant when they lie along some of these directions. The projected form leaves out the energy of that canting, which can exceed the whole anisotropy, and reverse its sign.", "The finest k-mesh has 5,400 points. The directions' energies are summed on it by tetrahedra, which have no smearing but converge more slowly with the k-mesh. The density, the spin and orbital moments and the elements' shares have a Gaussian smearing of 0.1 eV. The PAW data and the cutoff, of 561 eV, are the defaults of the DFT code.", "The remaining notes are on the crystal's structure and ground state.", "The crystal's relaxation moved far from the starting structure."]}, "run_times": {"this_property": ["r²SCAN single point (6 atoms, 675 k-points, spin-polarised): 49 s on 4 vCPUs (Intel Xeon).", "NumPy and SciPy, dipolar sum over the spin density: 4 s on 4 vCPUs (Intel Xeon).", "r²SCAN single point with force-theorem magnetic anisotropy, continued from the converged state (6 atoms, 675 k-points, 5,400-point k-mesh for the non-self-consistent bands, spin-polarised): 8.2 min on 4 vCPUs (Intel Xeon).", "Together these used 36 vCPU-minutes."]}}